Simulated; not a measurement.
{"formula": "RbLaBeSe3", "space_group": "Cmcm", "property": "refractive index and optical absorption", "method": {"name": "r²SCAN+rVV10 by independent particles, moved to HSE06's gap, without excitons, local fields, phonons or spin–orbit coupling", "program": "dft", "known_error": "In our tests on 54 crystals with direct gaps over 1.2 eV, it missed the refractive index measured below the gap by 3% on average, while Abbe numbers were about a quarter too high, and absorption near the edge was often only half the measured."}, "notes": ["r²SCAN+rVV10 misplaces the f levels of La, so the transitions from or to them are unreliable.", "The onsets share the error of HSE06's gap. In our tests on 150 semiconductors to which it gave 1 to 4 eV, HSE06 missed the measured gap by 0.3 eV on average, and was up to about 1 eV too narrow in ionic ones.", "Coordinates of k are in the reciprocal axes of the conventional cell.", "The remaining notes are on the crystal's structure and ground state.", "The gap in r²SCAN+rVV10 is typically 20 to 30% too narrow, by our tests."], "caution": "Some of these results are doubtful; see the notes after them.", "values": {"refractive_index_at_long_wavelengths": 2.23, "electronic_permittivity": 4.95, "refractive_index_at_589_nm": 2.35, "refractive_index_at_589_nm_by_polarisation": {"along a": 2.4, "along b": 2.23, "along c": 2.41}, "birefringence_at_long_wavelengths": 0.142, "birefringence_at_589_nm": 0.177, "abbe_number": 13, "onset_of_direct_absorption_at_1_per_μm_eV": 3.29, "onset_above_band_gap_eV": 0.21, "onset_of_direct_absorption_at_10_per_μm_eV": 3.78, "direct_absorption_at_589_nm_per_μm": 0, "efficiency_of_an_ideal_solar_cell_0.5_μm_thick_by_direct_absorption_percent": 2.1}, "structure": {"cell": {"a": 4.216, "b": 14.756, "c": 11.4}, "sites": [["Rb", "4c", 0, 0.2619, 0.25], ["La", "4a", 0, 0, 0], ["Be", "4c", 0, 0.5457, 0.25], ["Se", "4c", 0, 0.9485, 0.25], ["Se", "8f", 0, 0.3741, 0.5863]], "relaxed_in": "r²SCAN+rVV10", "starting_structure": "a calculated one from the Open Quantum Materials Database"}, "ground_state": {"method": "r²SCAN+rVV10", "program": "dft", "energy_above_hull_meV_per_atom": 81, "magnetic_order": "none"}, "notes_on_the_results": {"notes": ["Every transition is moved up by 0.44 eV, which makes the least direct gap 3.19 eV, as in HSE06. The band gap in HSE06 is 3.08 eV, and without phonons nothing is absorbed between the two.", "The transition across r²SCAN+rVV10's least direct gap, at the zone-boundary point k = (0, 1, 0), is forbidden or nearly so: its Kane energy 2|p|²/m is under 0.01 eV. The first transition at that point whose mean Kane energy is 1 eV or more lies 0.60 eV higher.", "Some polarisation reaches 1 per μm at 3.26 eV, and at 3.62 eV all of them do, a spread of 0.36 eV. By axis, it is first reached at 3.26 eV along a, 3.62 eV along b and 3.31 eV along c.", "Up to 10 eV, the mean ε₂, smoothed by 0.1 eV, has peaks of 6.9 at 5.3 eV, 7.8 at 6.7 eV and 7.7 at 7.6 eV.", "Sunlight (AM1.5G) offers 1.5 mA/cm² above the band gap of 3.08 eV, of which a film 500 nm thick on a mirror, with no reflection at its front, absorbs 0.8 by direct transitions. With only the radiative loss of a perfect absorber with that gap, a film's efficiency would be 2.1%.", "Spin–orbit coupling, which is left out, narrows the band gap by 0.08 eV, and may move the onsets by as much."]}, "run_times": {"this_property": ["HSE06 single point with band energies (12 atoms, 24 k-points, bands at 5 k-points): 12 s on 16 vCPUs (AMD EPYC).", "r²SCAN+rVV10 single point with independent-particle optics (12 atoms, 81 k-points, 157 bands, k·p interpolation between the k-points): 72 s on 4 vCPUs (Intel Xeon).", "r²SCAN+rVV10 single point with independent-particle optics (12 atoms, 81 k-points, 1 k-point for the optics, 51 empty bands): 35 s on 4 vCPUs (Intel Xeon).", "Together these used 10 vCPU-minutes."]}}